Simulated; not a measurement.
{"formula": "C14H12N2O", "space_group": "P-1", "property": "orbital make-up of the electronic states", "method": {"name": "r²SCAN+rVV10, with Löwdin's projections of the states", "program": "our DFT code", "known_error": "In our tests on 61 crystals, our DFT code and VASP agreed within 0.05 eV on a centre and 1 point on a share nine times in ten, but another choice of orbitals often changes a share by 10 to 60% of itself, and typically moves a centre by 0.1 eV, or by 0.3 for an early metal's d and 0.7 for a metal's p."}, "notes": ["Our DFT code projects the states on free atoms' orbitals, made orthogonal by Löwdin's method, and our own script averages over energy, so counts and shares are approximate.", "A shell's centre is the mean energy of the middle 80% of its filled states, over all its element's atoms, and its marks are the means around their 10% and 90% points. Its count includes its share of the bonds, so a formally empty shell has one too.", "What a shell has below the lowest energy that is counted, as in the 2s bands of N, O and F, is left out, so its count can be short.", "Energies are from the valence-band top, and states are counted down to −12 eV. A shell may have gaps between its marks, so its centre is a mean and needn't be a level. Weight in a distant band can pull a mark far out, and the centre too.", "The shares of the highest filled and the lowest empty state are means over any states that are degenerate with them. Those within 0.3 eV can differ, since a flatter band nearby can outweigh that state.", "The rest of the states lies in shells that aren't named, such as most elements' outer s, or in no orbital, as between the atoms.", "The remaining notes are on the crystal's structure and ground state.", "In a crystal of molecules, the gap in r²SCAN+rVV10 was typically 35 to 45% narrower than by G₀W₀ in our tests."], "values": {"filled_shells": {"C 2p": {"electrons_per_atom": 2.7, "centre_eV": -4.79, "lower_mark_eV": -9.2, "upper_mark_eV": -1.2}, "H 1s": {"electrons_per_atom": 0.7, "centre_eV": -5.36, "lower_mark_eV": -9.7, "upper_mark_eV": -2.9}, "O 2p": {"electrons_per_atom": 4.7, "centre_eV": -3.22, "lower_mark_eV": -6.8, "upper_mark_eV": -0.6}, "N 2p": {"electrons_per_atom": 3.6, "centre_eV": -4.49, "lower_mark_eV": -9.9, "upper_mark_eV": -1.7}}, "shares_within_0.3_eV_of_the_valence_band_top_percent": {"C 2p": 59, "O 2p": 21, "N 2p": 14, "H 1s": 5, "the rest": 1}, "shares_within_0.3_eV_of_the_conduction_band_bottom_percent": {"C 2p": 75, "N 2p": 18, "H 1s": 2, "the rest": 4}, "shares_of_the_highest_filled_state_percent": {"C 2p": 54, "O 2p": 24, "N 2p": 17, "H 1s": 4, "the rest": 1}, "shares_of_the_lowest_empty_state_percent": {"C 2p": 76, "N 2p": 18, "H 1s": 2, "the rest": 4}}, "structure": {"cell": {"a": 7.238, "b": 9.366, "c": 9.415, "alpha": 119.21, "beta": 95.59, "gamma": 88.77}, "sites": [["C", "2i", -0.0007, 0.118, 0.2993], ["C", "2i", 0.0263, 0.703, 0.266], ["C", "2i", 0.0404, 0.168, 0.7603], ["C", "2i", 0.0642, 0.979, 0.3081], ["C", "2i", 0.0754, 0.4588, 0.8058], ["C", "2i", 0.1962, 0.7267, 0.3583], ["C", "2i", 0.2104, 0.156, 0.9961], ["C", "2i", 0.2142, 0.1868, 0.8651], ["C", "2i", 0.2428, 0.9991, 0.3967], ["C", "2i", 0.2855, 0.5981, 0.3886], ["C", "2i", 0.3698, 0.1769, 0.0998], ["C", "2i", 0.3816, 0.238, 0.8392], ["C", "2i", 0.4585, 0.7445, 0.0586], ["C", "2i", 0.4635, 0.7739, 0.9278], ["H", "2i", -0.0205, 0.5592, 0.8412], ["H", "2i", 0.08, 0.1212, 0.0199], ["H", "2i", 0.1594, 0.4646, 0.7181], ["H", "2i", 0.1852, 0.5367, 0.4213], ["H", "2i", 0.1679, 0.4804, 0.9131], ["H", "2i", 0.3407, 0.5046, 0.2769], ["H", "2i", 0.3286, 0.7071, 0.081], ["H", "2i", 0.3637, 0.1559, 0.2029], ["H", "2i", 0.3381, 0.7591, 0.8482], ["H", "2i", 0.3853, 0.2616, 0.7378], ["H", "2i", 0.3998, 0.6498, 0.4853], ["H", "2i", 0.4265, 0.8791, 0.4795], ["O", "2i", 0.3486, 0.1218, 0.4503], ["N", "2i", 0.0492, 0.7633, 0.7009], ["N", "2i", 0.2941, 0.8693, 0.42]], "relaxed_in": "r²SCAN+rVV10", "starting_structure": "a measured one from the Crystallography Open Database"}, "ground_state": {"method": "r²SCAN+rVV10", "program": "our DFT code", "energy_above_hull_meV_per_atom": 179, "magnetic_order": "none"}, "notes_on_the_results": {"notes": ["The remaining notes are on the crystal's structure and ground state.", "Its volume ends 8% smaller than in the measured structure from which it began. The calculation leaves out thermal and zero-point expansion."]}, "run_times": {"this_property": ["Our DFT code, r²SCAN+rVV10 single point with density of states (58 atoms, 36 k-points, 392-point k-mesh for the density of states): 3.4 min on 16 vCPUs (Intel Xeon)."]}}